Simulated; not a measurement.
{"formula": "SrSnB2S6", "space_group": "R-3", "property": "refractive index and optical absorption", "method": {"name": "r²SCAN by independent particles, moved to HSE06's gap, without excitons, local fields, phonons or spin–orbit coupling", "program": "dft", "known_error": "In our tests on 54 crystals with direct gaps over 1.2 eV, it missed the refractive index measured below the gap by 3% on average, while Abbe numbers were about a quarter too high, and absorption near the edge was often only half the measured."}, "notes": ["Local fields, which are strong in a molecule or a molecular ion, would lower the index most along its bonds, and can halve the birefringence.", "The onsets share the error of HSE06's gap. In our tests on 150 semiconductors to which it gave 1 to 4 eV, HSE06 missed the measured gap by 0.3 eV on average, and was up to about 1 eV too narrow in ionic ones.", "Coordinates of k are in the reciprocal axes of the conventional cell.", "The remaining notes are on the crystal's structure and ground state.", "The gap in r²SCAN is typically 20 to 30% too narrow, by our tests."], "structure": {"cell": {"a": 6.119, "c": 20.93}, "sites": [["Sr", "3a", 0, 0, 0], ["Sn", "3b", 0, 0, 0.5], ["B", "6c", 0, 0, 0.2339], ["S", "18f", 0.019, 0.3045, 0.2393]], "relaxed_in": "r²SCAN", "starting_structure": "a calculated one from the Open Quantum Materials Database"}, "values": {"refractive_index_at_long_wavelengths": 2.41, "electronic_permittivity": 5.82, "refractive_index_at_589_nm": 2.77, "refractive_index_at_589_nm_by_polarisation": {"across c": 2.99, "along c": 2.27}, "birefringence_at_long_wavelengths": 0.402, "birefringence_at_589_nm": 0.722, "abbe_number": null, "onset_of_direct_absorption_at_1_per_μm_eV": 2.18, "onset_above_band_gap_eV": 0.15, "onset_of_direct_absorption_at_10_per_μm_eV": 2.67, "direct_absorption_at_589_nm_per_μm": 0, "efficiency_of_an_ideal_solar_cell_0.5_μm_thick_by_direct_absorption_percent": 17.3}, "ground_state": {"method": "r²SCAN", "program": "dft", "energy_above_hull_meV_per_atom": 85, "magnetic_order": "none"}, "notes_on_the_results": {"notes": ["Every transition is moved up by 0.57 eV, which makes the least direct gap 2.18 eV, as in HSE06. The band gap in HSE06 is 2.03 eV, and without phonons nothing is absorbed between the two.", "The transition across r²SCAN's least direct gap, at a point near k = (0.02, 0, 0.58), is weak: its Kane energy 2|p|²/m is 0.98 eV, as a mean over polarisations (1.5 across c and 0.00 along c). That is summed over the 2 transitions within about 0.03 eV of the lowest. The first transition at that point whose mean Kane energy is 1 eV or more lies 1.79 eV higher.", "Some polarisation reaches 1 per μm at 2.18 eV, and at 2.65 eV all of them do, a spread of 0.47 eV. By axis, it is first reached at 2.18 eV across c and 2.65 eV along c.", "Up to 9 eV, the mean ε₂, smoothed by 0.1 eV, has peaks of 5.5 at 2.9 eV, 5.7 at 4.9 eV and 7.2 at 6.7 eV.", "The mean index rises by 0.2801 from 656 to 486 nm, for an Abbe number of 6.3, which doesn't count, since the crystal absorbs at or near those wavelengths.", "Sunlight (AM1.5G) offers 13.8 mA/cm² above the band gap of 2.03 eV, of which a film 500 nm thick on a mirror, with no reflection at its front, absorbs 10.9 by direct transitions. With only the radiative loss of a perfect absorber with that gap, a film's efficiency would be 17.3%."]}, "run_times": {"this_property": ["HSE06 single point with band energies (10 atoms, 81 k-points, bands at 5 k-points): 23 s on 16 vCPUs (AMD EPYC).", "r²SCAN single point with independent-particle optics (10 atoms, 81 k-points, 81 bands, k·p interpolation between the k-points): 24 s on 4 vCPUs (AMD EPYC).", "r²SCAN single point with independent-particle optics (10 atoms, 81 k-points, 1 k-point for the optics, 23 empty bands): 11 s on 4 vCPUs (AMD EPYC).", "Together these used 8.5 vCPU-minutes."]}}